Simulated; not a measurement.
{"series": "Na on Ta's site in different crystals", "what_changes": "the host, in order of its band gap", "about": "These values are gathered from the members' own records, and the series may have further members that aren't given here. A pair of members is compared in the methods that have both. The methods disagree on it if two put it in opposite orders, each by more than any stated margin, and it's otherwise too close to tell if one is within that margin. Signs are counted likewise. A percentage is null where the mean size is within the margin. Agreement between methods doesn't show that they're right.", "quantities": [{"quantity": "the donor level, at which it stops being positive, in eV below the conduction-band bottom", "methods_and_checks": ["Each member is one guest atom in a supercell at one k-point, corrected for the cell's size, and usually by a larger cell in r²SCAN, which in narrow gaps has four. With VASP its structures were searched for in PBEsol and relaxed in r²SCAN, with rVV10 where that is named. The hybrids HSE06 and DD-RSH-CAM, in our DFT code, start mainly from those and from each other's, and r²SCAN's levels are set against HSE06's band edges, so the three aren't independent. Spin–orbit coupling is left out. Where an element has several sites, members may be on different ones. A value that isn't settled is left out, and the members' own records have further doubts. On 104 measured levels r²SCAN was 14% of the gap off on average, which passed our mark. It missed on 3d metals on a site and in Ge. On 105 measured levels HSE06 was 13% of the gap off on average, which passed our mark. It missed on 3d metals on a site, on interstitials and in Ge. On 98 measured levels DD-RSH-CAM was 16% of the gap off on average, which passed our mark. It missed on 3d metals on a site, on interstitials, in Ge, on single acceptors, on interstitial hydrogen and on 3d metals. The tests of the method as it's run here weren't blind: the calculation, and our rules for which values count, were refined after results on those cases had been seen, though nothing was fitted to them. In earlier blind tests against measurement, all three passed our mark on hydrogen and missed it on single donors, and r²SCAN passed it on 3d metals and missed it on single acceptors. A level in the gap is never negative, so the tally of signs says nothing here."], "members": [{"member": "Ta3N5 (Cmcm)", "note": "None is counted, though there may be one, in r²SCAN. It isn't settled in HSE06 and DD-RSH-CAM."}, {"member": "SrBi2Ta2O9 (Cmc2_1)", "note": "It is (+3/−1) in r²SCAN. It is (+1/−1) in HSE06. It isn't settled in DD-RSH-CAM.", "r²SCAN": 2.83, "HSE06": 2.75}, {"member": "Ta2O5 (C2/c)", "note": "It isn't settled in r²SCAN and HSE06. In HSE06 a state came from a start with a further trapped hole, which r²SCAN wasn't given. It was also given starting structures that our other runs suggested, which other members may have lacked.", "DD-RSH-CAM": 3.9}, {"member": "LiTaO3 (R3c)", "note": "None is counted, though there may be one, in r²SCAN. It isn't settled in HSE06 and DD-RSH-CAM."}]}, {"quantity": "the acceptor level, at which it turns negative, in eV above the valence-band top", "methods_and_checks": ["Each member is one guest atom in a supercell at one k-point, corrected for the cell's size, and usually by a larger cell in r²SCAN, which in narrow gaps has four. With VASP its structures were searched for in PBEsol and relaxed in r²SCAN, with rVV10 where that is named. The hybrids HSE06 and DD-RSH-CAM, in our DFT code, start mainly from those and from each other's, and r²SCAN's levels are set against HSE06's band edges, so the three aren't independent. Spin–orbit coupling is left out. Where an element has several sites, members may be on different ones. A value that isn't settled is left out, and the members' own records have further doubts. On 104 measured levels r²SCAN was 14% of the gap off on average, which passed our mark. It missed on 3d metals on a site and in Ge. On 105 measured levels HSE06 was 13% of the gap off on average, which passed our mark. It missed on 3d metals on a site, on interstitials and in Ge. On 98 measured levels DD-RSH-CAM was 16% of the gap off on average, which passed our mark. It missed on 3d metals on a site, on interstitials, in Ge, on single acceptors, on interstitial hydrogen and on 3d metals. The tests of the method as it's run here weren't blind: the calculation, and our rules for which values count, were refined after results on those cases had been seen, though nothing was fitted to them. In earlier blind tests against measurement, all three passed our mark on hydrogen and missed it on single donors, and r²SCAN passed it on 3d metals and missed it on single acceptors. A level in the gap is never negative, so the tally of signs says nothing here."], "members": [{"member": "Ta3N5 (Cmcm)", "note": "It is (0/−4) in r²SCAN. It isn't settled in HSE06 and DD-RSH-CAM.", "r²SCAN": 1.12}, {"member": "SrBi2Ta2O9 (Cmc2_1)", "note": "It is (+3/−1) in r²SCAN. It is (+1/−1) in HSE06. It isn't settled in DD-RSH-CAM.", "r²SCAN": 0.94, "HSE06": 1.01}, {"member": "Ta2O5 (C2/c)", "note": "It is (0/−4) in each method. In HSE06 a state came from a start with a further trapped hole, which r²SCAN wasn't given. It was also given starting structures that our other runs suggested, which other members may have lacked.", "r²SCAN": 1.81, "HSE06": 1.97, "DD-RSH-CAM": 2.69}, {"member": "LiTaO3 (R3c)", "note": "It is (0/−4) in each method.", "r²SCAN": 1.82, "HSE06": 1.94, "DD-RSH-CAM": 2.76}], "agreement": {"margin": 0.05, "all methods": {"on_each_member's_sign": {"agree": 3, "disagree": 0}, "on_each_pair's_order": {"agree": 2, "disagree": 0, "too_close_to_tell": 1}}, "HSE06 against r²SCAN": {"on_each_member's_sign": {"agree": 3, "disagree": 0}, "on_each_pair's_order": {"agree": 2, "disagree": 0, "too_close_to_tell": 1}, "mean_difference": 0.117, "mean_absolute_difference_as_percent_of_the_mean_size": 7.7, "mean_absolute_difference_in_changes_between_members_as_percent_of_their_mean_size": 10.2}, "DD-RSH-CAM against r²SCAN": {"on_each_member's_sign": {"agree": 2, "disagree": 0}, "on_each_pair's_order": {"agree": 0, "disagree": 0, "too_close_to_tell": 1}, "mean_difference": 0.91, "mean_absolute_difference_as_percent_of_the_mean_size": 50.1, "mean_absolute_difference_in_changes_between_members_as_percent_of_their_mean_size": null}}}, {"quantity": "formation energy from the elements at 0 K, with the Fermi level in mid-gap, in eV", "methods_and_checks": ["The guest comes from its element at 0 K, and any atom that it replaces returns to its own, so no compound limits their chemical potentials. The Fermi level is in the middle of HSE06's gap, and each method has its own lowest charge there. The elements have r²SCAN's structures and magnetic orders in each method, but for weak moments and moves worth under 0.05 eV, and any change that r²SCAN found in a larger supercell is added in each. Unless it's noted otherwise, the r²SCAN and rev-vdW-DF2 values are VASP's, shifted by our DFT code's difference from it on single points in r²SCAN. The HSE06 value comes from the same code and supercells as its levels, with no dispersion forces. The rev-vdW-DF2 value comes from single points in VASP on r²SCAN's structures and spins, at each charge within 0.5 eV of the lowest in r²SCAN. HSE06's and rev-vdW-DF2's formation energies haven't been checked against measurements."], "members": [{"member": "Ta3N5 (Cmcm)", "r²SCAN": 6.85, "rev-vdW-DF2": 6.33}, {"member": "SrBi2Ta2O9 (Cmc2_1)", "note": "HSE06's value rests on elemental Ta, and a hybrid is poorly suited to a metal with partly filled d bands.", "r²SCAN": 9.41, "HSE06": 9.48, "rev-vdW-DF2": 8.99}, {"member": "Ta2O5 (C2/c)", "note": "In HSE06 a state came from a start with a further trapped hole, which r²SCAN wasn't given. It was also given starting structures that our other runs suggested, which other members may have lacked.", "r²SCAN": 8.93, "rev-vdW-DF2": 8.55}, {"member": "LiTaO3 (R3c)", "note": "HSE06's value rests on elemental Ta, and a hybrid is poorly suited to a metal with partly filled d bands.", "r²SCAN": 8.98, "HSE06": 9.18, "rev-vdW-DF2": 8.65}], "agreement": {"margin": 0.1, "all methods": {"on_each_member's_sign": {"agree": 4, "disagree": 0}, "on_each_pair's_order": {"agree": 5, "disagree": 0, "too_close_to_tell": 1}}, "rev-vdW-DF2 against r²SCAN": {"on_each_member's_sign": {"agree": 4, "disagree": 0}, "on_each_pair's_order": {"agree": 5, "disagree": 0, "too_close_to_tell": 1}, "mean_difference": -0.412, "mean_absolute_difference_as_percent_of_the_mean_size": 4.8, "mean_absolute_difference_in_changes_between_members_as_percent_of_their_mean_size": 7.9}, "HSE06 against r²SCAN": {"on_each_member's_sign": {"agree": 2, "disagree": 0}, "on_each_pair's_order": {"agree": 1, "disagree": 0}, "mean_difference": 0.135, "mean_absolute_difference_as_percent_of_the_mean_size": 1.5, "mean_absolute_difference_in_changes_between_members_as_percent_of_their_mean_size": 30.2}}}]}